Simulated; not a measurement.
{"formula": "BaSr2CrF8", "space_group": "P-1", "property": "electric field gradients and quadrupole couplings", "method": {"name": "r²SCAN+U (U = 1 eV on Cr)", "program": "dft", "known_error": "In our tests on 74 crystals, none a known magnet or with a U, 83 quadrupole couplings lay typically 10% from the measured ones, but small ones can be far off, and in four salts with nearly degenerate d orbitals Fe's Mössbauer splittings were mostly 1.6 to 3 times too large."}, "notes": ["The gradients are for atoms at rest. Vzz is the tensor's principal value of largest size. A coupling is the size of eQVzz/h, for the isotope's tabulated quadrupole moment Q (Stone, IAEA, INDC(NDS)-0833, 2021). A site's number counts its element's sites in the structure's order.", "The gradients are those of the magnetic state, whose order, uneven filling of the orbitals or slight distortion can give a site a gradient or an asymmetry that the structure's symmetry forbids. Where it makes a site's atoms differ, the largest is given. An NQR line leaves out the hyperfine field of that order, which would split it.", "The remaining notes are on the crystal's structure and ground state.", "In our tests on five chlorides and bromides, the gap in r²SCAN with a U was up to 1.5 eV too narrow. We have tested no fluoride, whose gap may be several eV too narrow.", "r²SCAN+U can choose the wrong magnetic order, or give one to a crystal that really has none."], "caution": "The crystal's structure or ground state is in some doubt; see the notes after the results.", "structure": {"cell": {"a": 4.206, "b": 5.791, "c": 8.183, "alpha": 84.85, "beta": 88.72, "gamma": 84.75}, "sites": [["Ba", "1a", 0, 0, 0], ["Sr", "2i", 0.4934, 0.4789, 0.2617], ["Cr", "1b", 0, 0, 0.5], ["F", "2i", 0.0323, 0.3171, 0.7547], ["F", "2i", 0.0517, 0.1885, 0.2885], ["F", "2i", 0.3889, 0.7734, 0.478], ["F", "2i", 0.4842, 0.2676, 0.0128]], "relaxed_in": "r²SCAN+U (U = 1 eV on Cr)", "starting_structure": "a calculated one from the Alexandria database"}, "values": {"sites": {"Ba": {"Vzz_1e21_V_per_m2": 6.9, "asymmetry": 0.58, "Vzz_axis": "towards a neighbouring F", "isotope": "137Ba", "quadrupole_coupling_size_MHz": 39.4, "highest_NQR_line_MHz": 20.7}, "Sr": {"Vzz_1e21_V_per_m2": -3.24, "asymmetry": 0.49, "isotope": "87Sr", "quadrupole_coupling_size_MHz": 23.9, "highest_NQR_line_MHz": 3.9}, "Cr": {"Vzz_1e21_V_per_m2": 1.82, "asymmetry": 0.43, "isotope": "53Cr", "quadrupole_coupling_size_MHz": 6.6, "highest_NQR_line_MHz": 3.4}, "F1": {"Vzz_1e21_V_per_m2": 1.03, "asymmetry": 0.73}, "F2": {"Vzz_1e21_V_per_m2": 4.86, "asymmetry": 0.43}, "F3": {"Vzz_1e21_V_per_m2": 5.83, "asymmetry": 0.08}, "F4": {"Vzz_1e21_V_per_m2": 1.18, "asymmetry": 0.46}}}, "ground_state": {"method": "r²SCAN+U", "program": "dft", "energy_above_hull_meV_per_atom": 80, "magnetic_order": "ferromagnetic", "kind_of_order_is_decided_in_this_method": false}, "notes_on_the_results": {"notes": ["The remaining notes are on the crystal's structure and ground state.", "The lowest calculated mixture of competing phases rests on the fitted energy of Cr, with which that metal's compounds are usually off by 0.1 eV for each of its atoms, and seldom by over 0.3. Alloys and other metal-rich compounds of Cr are left out in r²SCAN+U, and one of them might lower the mixture.", "The magnetic order is undecided, since the lowest states are too close to rank with confidence.", "The electrons with a U may settle in several states, and this is the lowest that a search found in this cell."]}, "run_times": {"this_property": ["r²SCAN+U single point with electric field gradients (12 atoms, 240 k-points, spin-polarised): 20 s on 16 vCPUs (AMD EPYC)."]}}